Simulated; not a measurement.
{"formula": "CaTiSiO5", "space_group": "C2/c", "property": "band gap under pressure", "method": {"name": "r²SCAN, from cells of slightly less and more volume with the shape and atoms relaxed, at 0 K", "program": "dft", "known_error": "In our tests of r²SCAN on nine mostly stiff crystals without moments, the gap's dE/d ln V was on average 1.0 eV from the measured one and its dE/dP 7 meV per GPa, though a soft crystal's error per GPa can be many times that."}, "notes": ["The remaining notes are on the crystal's structure and ground state.", "A measured crystal that otherwise matches it is reported with a distortion to a lower symmetry, which the calculated one lacks.", "In a wide-gap oxide of Ti, V, Nb, Ta, Mo or W, the gap in r²SCAN is typically 0 to 15% below the measured edge of absorption, by our tests."], "structure": {"cell": {"a": 6.574, "b": 8.698, "c": 7.038, "beta": 113.81}, "sites": [["Ca", "4e", 0, 0.3296, 0.25], ["Ti", "4a", 0, 0, 0], ["Si", "4e", 0, 0.681, 0.25], ["O", "4e", 0, 0.0702, 0.25], ["O", "8f", 0.1013, 0.2125, 0.6169], ["O", "8f", 0.1853, 0.4352, 0.9102]], "relaxed_in": "r²SCAN", "starting_structure": "a measured one from the Crystallography Open Database"}, "values": {"gap_slope_with_pressure_meV_per_GPa": 23.6, "gap_slope_with_log_volume_eV": -3.1, "least_direct_gap_slope_with_log_volume_eV": -2.25, "hydrostatic_bulk_modulus_GPa": 132}, "measured": ["The measured bulk modulus is 123.3 GPa, by high-pressure x-ray diffraction, on a powder, for the crystal whose published structure has space group P2_1/c (Angel et al., American Mineralogist, 1999).", "A bulk modulus that is fitted to volumes under pressure depends on how fast the fit lets it rise with pressure, and can be off by several per cent. At room temperature it also tends to lie below its value at 0 K.", "Measured: bulk modulus 131.4 GPa (titanite structure, A2/a, isothermal, high-pressure phase, fit to data above 3.6 GPa, K' fixed at 4, high-pressure X-ray diffraction).", "Measured: bulk modulus 131.4 GPa (titanite A2/a, isothermal, high-pressure A2/a phase, fit to data above 3.6 GPa, K' fixed at 4, high-pressure X-ray diffraction)."], "ground_state": {"method": "r²SCAN", "program": "dft", "energy_above_hull_meV_per_atom": 0, "band_gap_eV": 3.47, "magnetic_order": "none"}, "notes_on_the_results": {"notes": ["With 2% less and more volume (steps of 0.02 in ln V), and the shape and atoms relaxed, the pressure changes by +2.74 and −2.52 GPa, which is a bulk modulus of 132 GPa. Each 1% of volume changes a by 0.51%, b by 0.19% and c by 0.40%, and the angles too.", "The r²SCAN gap changes by +63 meV when squeezed and by −61 meV when stretched, so dE/d ln V is −3.10 eV and dE/dP is 23.6 meV per GPa.", "The least direct gap changes by +45 meV when squeezed and by −45 meV when stretched, so its dE/d ln V is −2.25 eV and its dE/dP is 17.1 meV per GPa.", "The remaining notes are on the crystal's structure and ground state.", "The crystal's relaxation began in space group P2_1/c with 32 atoms in the primitive cell, and ended within 0.03 Å of the higher symmetry of space group C2/c."]}, "run_times": {"this_property": ["r²SCAN relaxation in a fixed cell, 7 runs (16 atoms, 245 k-points): from 11 s (1 step) to 24 s (5 steps) on 16 vCPUs (AMD EPYC), summing to 2.0 min.", "r²SCAN single point with band energies, 3 runs (16 atoms, 48 k-points, bands at 54 k-points): 15 to 16 s each on 4 vCPUs (AMD EPYC), summing to 47 s.", "Together these used 36 vCPU-minutes."]}}